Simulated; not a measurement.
{"formula": "Y2CrO5", "space_group": "Pnma", "property": "effective masses", "method": {"name": "r²SCAN+U without spin–orbit coupling or phonons, as the bare bands' conductivity masses, averaged over each edge's carriers at 300 K", "program": "The DFT code and BoltzTraP2 26.3.1"}, "notes": ["A carrier's mass is the harmonic mean over directions.", "The distance to the next band is the least at one k-point, among the states within 0.1 eV of the edge.", "The moments are held in their order, which a real crystal may have lost at 300 K. Another order, even of nearly the same energy, can halve or double a heavy mass.", "Values are capped at 50 mₑ. A heavier mass is only rough, and the interpolation's noise can make it far too light.", "These masses can depend strongly on the U, and with the same U two codes differed by a quarter in one of our tests. Real carriers in such a crystal may hop as small polarons, which are left out.", "Coordinates of k are in the reciprocal axes of the conventional cell.", "The remaining notes are on the crystal's structure and ground state.", "In our tests on oxides, the gap in r²SCAN with a U missed measured ones by 0.5 eV on average, and was about as often too wide as too narrow.", "r²SCAN+U can choose the wrong magnetic order, or give one to a crystal that really has none."], "caution": "Some of these results are doubtful; see the notes after them.", "structure": {"cell": {"a": 10.159, "b": 3.786, "c": 10.9}, "sites": [["Y", "4c", 0.1092, 0.25, 0.2216], ["Y", "4c", 0.1397, 0.25, 0.552], ["Cr", "4c", 0.1776, 0.25, 0.8761], ["O", "4c", 0.0112, 0.25, 0.8438], ["O", "4c", 0.2276, 0.25, 0.0362], ["O", "4c", 0.2755, 0.25, 0.3783], ["O", "4c", 0.2655, 0.25, 0.7309], ["O", "4c", 0.492, 0.25, 0.1044]], "relaxed_in": "r²SCAN+U (U = 1 eV on Cr)", "starting_structure": "a guess, made by putting other elements into a known structure and scaling its cell"}, "values": {"electron_mass_mₑ": 11, "electron_masses_by_direction_mₑ": {"along c": 4.2, "along b": 29, "along a": "over 50"}, "electron_density_of_states_mass_mₑ": 14, "effective_density_of_conduction_states_at_300_K_per_cm3": 1.3e+21, "conduction_bottom_at": "zone-boundary point k = (0.5, 0, 0)", "distance_to_the_next_conduction_band_of_its_spin_eV": 0.0, "hole_mass_mₑ": 1.2, "hole_masses_by_direction_mₑ": {"along b": 0.42, "along c": "over 50", "along a": "over 50"}, "hole_density_of_states_mass_mₑ": 6.8, "effective_density_of_valence_states_at_300_K_per_cm3": 4.4e+20, "valence_top_at": "Γ", "distance_to_the_next_valence_band_of_its_spin_eV": 0.0}, "ground_state": {"method": "r²SCAN+U", "program": "dft", "energy_above_hull_meV_per_atom": 17, "magnetic_order": "antiferromagnetic"}, "notes_on_the_results": {"notes": ["Electrons, whose edge lies at the zone-boundary point k = (0.5, 0, 0): 4.17 mₑ along c, 28.9 along b and 180 along a, with a harmonic mean of 10.7. Their density-of-states mass, with all bands and valleys, is 14.1 mₑ. At the edge's own wavevector, the next band of its spin lies 0.32 eV higher. Among the states within 0.1 eV of the edge, that vertical distance falls to zero.", "The valence band comes within 0.02 eV of its top at the zone-boundary point k = (0.5, 0, 0) too.", "Holes, whose edge lies at Γ: 0.42 mₑ along b, 780 along c and 950 along a, with a harmonic mean of 1.25. Their band comes within 0.02 eV of that edge at the zone-boundary point k = (0.5, 0, 0), where the gap counts as direct. Their density-of-states mass, with all bands and valleys, is 6.76 mₑ. At the edge's own wavevector, the next band of its spin lies 0.01 eV lower. Among the states within 0.1 eV of the edge, that vertical distance falls to zero.", "The gap of these bands, 1.35 eV, is well under HSE06's, 2.94, but HSE06 can overstate the gaps of such compounds, so either may be the nearer.", "The remaining notes are on the crystal's structure and ground state.", "The crystal's relaxation moved far from the starting structure."], "on_the_method": {"known_error": "We have no test on magnets or on bands as narrow as its electrons', whose masses depend strongly on the functional and the U, and whose real carriers often hop as small polarons."}}, "run_times": {"this_property": ["r²SCAN+U single point with band energies, 7 runs (32 atoms, 96 k-points, spin-polarised): from 34 s (bands at 2 k-points) to 4.4 min (bands at 320 k-points) on 16 vCPUs (AMD EPYC), summing to 19 min.", "BoltzTraP2, band interpolation and Boltzmann transport (32 atoms, 8 bands, 680 irreducible k-points): 12 s on 4 vCPUs (AMD EPYC).", "Together these used 5.2 vCPU-hours."]}}